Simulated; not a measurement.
{"series": "Guests making the same hops into vacancies of amorphous Ni₅₀Zr₅₀, in which only the guest changes", "guest": "Pt", "host": "amorphous Ni₅₀Zr₅₀", "what": "One Pt atom on a site of Ni or Zr, hopping into a vacancy of that site's element beside it. A real glass needn't diffuse by vacancies, which can close up, above all when it's warm.", "method": "Plane-wave PAW DFT in our DFT code, in neutral cells at the host's own lattice, with a Gaussian smearing of 0.1 eV and no vibrational terms. r²SCAN relaxed the atoms to about 0.025 eV/Å, and ran climbing-image elastic bands to 0.06, at the one k-point (¼, ¼, ¼) and without the program's default test that a top has only one unstable direction. Its energies are single points with a search for lower electronic states, on a shifted 2×2×2 mesh, with a smooth cutoff centred on 570 eV, and are extrapolated to no smearing. PBEsol and RPBE have the same structures, scaled to the host's volume in that functional, with no relaxation or search of their own, so a very low barrier can come out negative. They start from r²SCAN's state, or for a foreign guest from V to Ni afresh, with a moment on it.", "search": "The learned potential PET-MAD-S 1.6 tried 96 random vacancies, each with up to three of its nearest like atoms. 54 stayed open at both ends of a hop with a barrier, and each took its easiest such hop. r²SCAN ran 12 of them for the host's own atom, and these are among those that it confirmed. So they aren't a fair sample of all its sites, and probably favour that atom over a guest. A guest starts from that atom's band. The potential also relaxed three bowed paths for it, and r²SCAN ran the lowest that went another way, if that was about as low. Other neighbours' hops, and the vacancy's way back round the guest, weren't tried.", "definitions": "The substitution energy is that of exchanging a host atom for the guest, with both elements as reservoirs. It and the binding count from any lower state to which the host relaxed once its atom was put back (host_settled_by_eV). A vacancy's formation energy is against its own element too. The binding is positive where the guest makes the vacancy cheaper to form. The barrier is the path's top over its start. The activation over the host's own atom is the guest's barrier, less that atom's on the same hop and less the binding. An element's reference is its crystal, relaxed in each functional: face-centred cubic Pt; face-centred cubic Ni (μB an atom: 0.7 in r²SCAN, 0.6 in PBEsol, 0.7 in RPBE); hexagonal close-packed Zr. A rate is (kT/h) exp(−barrier/kT), with that prefactor assumed, for a guest that is already at the start. It ignores the hop back, and so is no rate of diffusion. Neighbours lie within 0.45 Å of the sum of the two covalent radii. Charges and volumes are Bader's, and are null where the program warned of unstable basins at or beside the guest, and for Be, whose charges proved erratic. Moments are Hirshfeld's, and in a host that is otherwise no magnet a small one on the cell alone may be an artefact. atoms_near lists those within 3.6 Å of the guest, by their x, y and z from it in Å. band is at the one k-point, and gives each image's distance of the guest from its start in Å, and its energy in eV. Of the other bands, an unfinished one was usually stopped as too high, so its top is no saddle, and one to no well ends under 0.05 eV below its top. band's_warnings are the program's own codes. estimated_change_at_a_relaxed_volume_eV comes from the pressures and the bulk modulus, and isn't included in any value.", "lab_check": "This missed its check. In 14 cases in glasses of metals alone, changes between guests in the main method's mean activation over the host's own atom were set against those in measured activation energies of diffusion (Hahn et al., 1987; Dörner and Mehrer, 1991; Sharma et al., 1994; Faupel et al., 2003). They were off by a mean of 0.28 eV, or 99% of their measured size, and 3 of the 6 over 0.3 eV had the right sign. No barrier, binding, substitution energy or vacancy's energy was checked by itself.", "known_errors": "Sites differ, and one guest's barriers in one host scatter by a median 60% of their mean. A missed path leaves a barrier too high. Twice as many bowed paths from another seed moved 48 barriers by a mean of 0.000 eV (0.0% of their mean size). Going from the one k-point to the mesh moved 1309 barriers of voids and vacancies by a mean of 0.05 eV (5% of their mean size), and a 3×3×3 mesh then moved 16 voids' barriers by a mean of 0.02 eV (1% of their mean size). VASP's r²SCAN, on the same structures, differed from 23 barriers by a mean of 0.005 eV (0.5% of their mean size). The test of a top's order left 13 voids' barriers unchanged, 12 of them in metallic glasses. Three more, in trial cells of nitrides, gave no comparison, as the repeat found a lower start. No larger cell was tried.", "the_host": {"cells": "3 periodic cells with no surface, chosen from four or five for a low energy and no strong Bragg peak, though so small a cell can be partly ordered or demixed. Learned potentials quenched them from the melt (NEP89, under 1 GPa, at about 1, 20 and 30 K/ps). The learned PET-MAD-S 1.6 annealed each briefly and kept whichever of 380 or more local disturbances, swaps of unlike atoms among them, lowered it, and r²SCAN relaxed it to about zero stress. Such a glass can still settle further, and a deposited film can be more porous, less pure or crystalline.", "atoms_in_a_cell": {"Ni": 50, "Zr": 50}, "in_r²SCAN_without_spin": {"density_g_cm3": 7.52, "one_cell's_rough_bulk_modulus_GPa": 140, "states_at_the_Fermi_level_per_eV_and_atom": 0.84, "mean_Bader_charges_e": {"Ni": -1.28, "Zr": 1.28}}}, "over_the_hops": {"on_Ni_sites": {"substitution_energy_eV": {"count": 2, "mean": {"r²SCAN": -1.41, "PBEsol": -1.17, "RPBE": -1.2}, "r²SCAN's_range": [-1.46, -1.36], "r²SCAN's_standard_error": 0.05, "methods'_agreement_beyond_0.05_eV": {"on_each_member's_sign": {"agree": 2, "disagree": 0}, "on_each_pair's_order": {"agree": 1, "disagree": 0}}}, "binding_to_the_vacancy_eV": {"count": 2, "mean": {"r²SCAN": 0.11, "PBEsol": 0.05, "RPBE": 0.07}, "r²SCAN's_range": [-0.11, 0.33], "r²SCAN's_standard_error": 0.22, "methods'_agreement_beyond_0.05_eV": {"on_each_member's_sign": {"agree": 2, "disagree": 0}, "on_each_pair's_order": {"agree": 1, "disagree": 0}}}, "barrier_eV": {"count": 2, "mean": {"r²SCAN": 0.32, "PBEsol": 0.32, "RPBE": 0.32}, "r²SCAN's_range": [0.11, 0.53], "r²SCAN's_standard_error": 0.21, "methods'_agreement_beyond_0.05_eV": {"on_each_member's_sign": {"agree": 2, "disagree": 0}, "on_each_pair's_order": {"agree": 1, "disagree": 0}}}, "activation_over_the_host's_own_atom_eV": {"count": 2, "mean": {"r²SCAN": -0.18, "PBEsol": -0.14, "RPBE": -0.15}, "r²SCAN's_range": [-0.41, 0.04], "r²SCAN's_standard_error": 0.22, "methods'_agreement_beyond_0.05_eV": {"on_each_member's_sign": {"agree": 1, "disagree": 0, "too_close_to_tell": 1}, "on_each_pair's_order": {"agree": 1, "disagree": 0}}}}, "on_Zr_sites": {"substitution_energy_eV": {"count": 2, "mean": {"r²SCAN": -1.29, "PBEsol": -1.17, "RPBE": -1.15}, "r²SCAN's_range": [-1.55, -1.02], "r²SCAN's_standard_error": 0.26, "methods'_agreement_beyond_0.05_eV": {"on_each_member's_sign": {"agree": 2, "disagree": 0}, "on_each_pair's_order": {"agree": 1, "disagree": 0}}}, "binding_to_the_vacancy_eV": {"count": 1, "mean": {"r²SCAN": -0.28, "PBEsol": -0.28, "RPBE": -0.22}, "methods'_agreement_beyond_0.05_eV": {"on_each_member's_sign": {"agree": 1, "disagree": 0}}}, "barrier_eV": {"count": 1, "mean": {"r²SCAN": 0.59, "PBEsol": 0.67, "RPBE": 0.65}, "methods'_agreement_beyond_0.05_eV": {"on_each_member's_sign": {"agree": 1, "disagree": 0}}}, "activation_over_the_host's_own_atom_eV": {"count": 1, "mean": {"r²SCAN": 0.73, "PBEsol": 0.75, "RPBE": 0.71}, "methods'_agreement_beyond_0.05_eV": {"on_each_member's_sign": {"agree": 1, "disagree": 0}}}}}, "hops": [{"hop": 1, "cell": 1, "between_sites_of": "Ni", "barrier_eV": {"r²SCAN": 0.11, "PBEsol": 0.14, "RPBE": 0.15}, "end_over_start_eV": {"r²SCAN": -0.21, "PBEsol": -0.22, "RPBE": -0.2}, "substitution_energy_eV": {"r²SCAN": -1.36, "PBEsol": -1.1, "RPBE": -1.15}, "binding_to_the_vacancy_eV": {"r²SCAN": 0.33, "PBEsol": 0.29, "RPBE": 0.29}, "activation_over_the_host's_own_atom_eV": {"r²SCAN": -0.41, "PBEsol": -0.39, "RPBE": -0.36}, "barrier_of_the_host's_own_atom_eV": {"r²SCAN": 0.18, "PBEsol": 0.24, "RPBE": 0.22}, "vacancy's_formation_energy_with_no_guest_eV": {"r²SCAN": 1.71, "PBEsol": 1.78, "RPBE": 1.68}, "log10_of_the_hop's_rate_per_s": {"100 °C": {"r²SCAN": 11.5, "PBEsol": 11.0, "RPBE": 10.9, "spread": 0.6}, "400 °C": {"r²SCAN": 12.4, "PBEsol": 12.1, "RPBE": 12.0, "spread": 0.4}}, "in_r²SCAN": {"with_no_vacancy": {"distance_from_the_site_Å": 0.1, "neighbours": {"Ni": {"count": 2, "shortest_Å": 2.59, "mean_Å": 2.63}, "Zr": {"count": 8, "shortest_Å": 2.63, "mean_Å": 2.91}}, "charge_e": -2.01, "volume_Å³": 25.4, "moment_μB": 0.0}, "at_the_start": {"neighbours": {"Ni": {"count": 1, "shortest_Å": 2.72, "mean_Å": 2.72}, "Zr": {"count": 7, "shortest_Å": 2.68, "mean_Å": 2.83}}, "charge_e": -2.15, "volume_Å³": 28.8, "moment_μB": 0.0, "atoms_near": "Zr -1.72 -1.51 -1.41; Ni -1.53 -1.85 1.28; Zr 1.03 2.52 0.40; Zr -1.06 0.36 2.53; Zr 2.60 -0.31 0.93; Zr -0.64 1.48 -2.33; Zr 1.01 -2.63 -0.38; Zr 2.13 -0.15 -2.32; Zr 0.70 -2.30 2.66"}, "at_the_top": {"neighbours": {"Ni": {"count": 1, "shortest_Å": 2.74, "mean_Å": 2.74}, "Zr": {"count": 7, "shortest_Å": 2.67, "mean_Å": 2.89}}, "charge_e": -2.22, "volume_Å³": 29.6, "moment_μB": 0.0, "atoms_near": "Zr -1.31 -1.76 -1.52; Zr 1.58 2.16 0.22; Ni -1.01 -2.22 1.26; Zr -0.18 1.21 -2.49; Zr -0.44 -0.21 2.77; Zr 1.32 -2.65 -0.33; Zr -2.07 2.00 1.20; Zr 3.01 -0.60 0.87; Ni 1.61 1.59 2.74"}, "moving_most_across_the_top": "the guest", "at_the_end": {"neighbours": {"Ni": {"count": 1, "shortest_Å": 2.78, "mean_Å": 2.78}, "Zr": {"count": 8, "shortest_Å": 2.67, "mean_Å": 2.85}}, "charge_e": -2.25, "volume_Å³": 27.7, "moment_μB": 0.0}, "jump_Å": 2.06, "neighbours_left_behind": 4, "other_atoms_that_moved_over_1_Å": [], "band": [[0.0, 0.0], [0.1, 0.06], [0.3, 0.06], [0.6, 0.09], [1.1, 0.04], [1.5, -0.03], [1.6, -0.04], [1.8, -0.09], [2.0, -0.17], [2.1, -0.2]], "moved_with_spin": false, "rise_in_the_cell's_pressure_from_start_to_top_GPa": -0.12, "estimated_change_at_a_relaxed_volume_eV": {"barrier": 0.0}}}, {"hop": 2, "cell": 1, "between_sites_of": "Zr", "no_barrier": "Beside this guest, a host atom (Zr) moved into the vacancy, so the guest doesn't make this hop.", "no_binding": "The vacancy didn't stay open beside this guest.", "substitution_energy_eV": {"r²SCAN": -1.02, "PBEsol": -0.94, "RPBE": -0.9}, "barrier_of_the_host's_own_atom_eV": {"r²SCAN": 0.15, "PBEsol": 0.15, "RPBE": 0.18}, "vacancy's_formation_energy_with_no_guest_eV": {"r²SCAN": 2.95, "PBEsol": 3.17, "RPBE": 2.8}, "in_r²SCAN": {"with_no_vacancy": {"distance_from_the_site_Å": 0.1, "neighbours": {"Ni": {"count": 5, "shortest_Å": 2.55, "mean_Å": 2.7}, "Zr": {"count": 8, "shortest_Å": 2.98, "mean_Å": 3.12}}, "charge_e": -1.39, "volume_Å³": 23.3, "moment_μB": 0.0}, "at_the_start": {"neighbours": {"Ni": {"count": 5, "shortest_Å": 2.5, "mean_Å": 2.67}, "Zr": {"count": 6, "shortest_Å": 2.84, "mean_Å": 2.98}}, "charge_e": -1.47, "volume_Å³": 23.7, "moment_μB": 0.0, "atoms_near": "Ni -2.23 0.02 -1.12; Ni 2.28 0.55 0.98; Ni -0.87 -2.46 -0.60; Ni 1.19 2.34 -0.66; Zr 1.81 -2.10 0.61; Zr -1.44 2.45 -0.33; Zr 0.49 0.12 2.86; Ni 0.89 -1.84 -2.08; Zr -1.99 -1.72 1.49; Zr 2.56 0.30 -1.69; Zr -0.58 0.00 -3.11; Ni -1.46 2.13 2.33"}}}, {"hop": 3, "cell": 2, "between_sites_of": "Zr", "barrier_eV": {"r²SCAN": 0.59, "PBEsol": 0.67, "RPBE": 0.65}, "end_over_start_eV": {"r²SCAN": -0.04, "PBEsol": 0.11, "RPBE": 0.12}, "substitution_energy_eV": {"r²SCAN": -1.55, "PBEsol": -1.41, "RPBE": -1.41}, "binding_to_the_vacancy_eV": {"r²SCAN": -0.28, "PBEsol": -0.28, "RPBE": -0.22}, "activation_over_the_host's_own_atom_eV": {"r²SCAN": 0.73, "PBEsol": 0.75, "RPBE": 0.71}, "barrier_of_the_host's_own_atom_eV": {"r²SCAN": 0.14, "PBEsol": 0.2, "RPBE": 0.16}, "vacancy's_formation_energy_with_no_guest_eV": {"r²SCAN": 1.67, "PBEsol": 1.68, "RPBE": 1.5}, "log10_of_the_hop's_rate_per_s": {"100 °C": {"r²SCAN": 4.9, "PBEsol": 3.8, "RPBE": 4.1, "spread": 1.1}, "400 °C": {"r²SCAN": 8.7, "PBEsol": 8.1, "RPBE": 8.3, "spread": 0.6}}, "in_r²SCAN": {"with_no_vacancy": {"distance_from_the_site_Å": 0.2, "neighbours": {"Ni": {"count": 6, "shortest_Å": 2.63, "mean_Å": 2.76}, "Zr": {"count": 6, "shortest_Å": 2.74, "mean_Å": 2.91}}, "charge_e": -1.49, "volume_Å³": 22.4, "moment_μB": 0.0}, "at_the_start": {"neighbours": {"Ni": {"count": 6, "shortest_Å": 2.57, "mean_Å": 2.76}, "Zr": {"count": 5, "shortest_Å": 2.72, "mean_Å": 2.87}}, "charge_e": -1.46, "volume_Å³": 23.1, "moment_μB": 0.0, "atoms_near": "Ni 0.74 -1.76 1.72; Ni 0.69 2.07 -1.44; Ni 2.55 0.65 -0.57; Zr 0.75 2.25 1.34; Zr -1.70 -0.19 -2.14; Zr 1.01 -2.30 -1.24; Ni -1.47 -2.44 -0.34; Ni 1.07 -0.09 -2.67; Zr -2.67 -0.64 1.07; Ni 2.15 0.32 2.02; Zr -2.12 2.30 -0.08; Ni -1.67 1.43 2.39"}, "at_the_top": {"neighbours": {"Ni": {"count": 4, "shortest_Å": 2.39, "mean_Å": 2.67}, "Zr": {"count": 5, "shortest_Å": 2.64, "mean_Å": 2.99}}, "charge_e": -1.35, "volume_Å³": 24.2, "moment_μB": 0.0, "atoms_near": "Ni 1.43 -1.90 -0.17; Ni -1.58 1.80 0.80; Zr 1.06 2.35 -0.53; Zr -2.58 -0.38 -0.60; Ni 2.69 0.50 0.17; Ni -1.02 -2.12 -1.91; Zr 0.06 1.50 2.72; Zr -0.59 0.28 -3.05; Ni 0.16 -2.33 2.19; Zr 2.24 -0.88 2.41; Ni -2.38 0.03 2.46; Ni 2.66 0.41 -2.38"}, "moving_most_across_the_top": "the guest", "at_the_end": {"neighbours": {"Ni": {"count": 4, "shortest_Å": 2.48, "mean_Å": 2.53}, "Zr": {"count": 6, "shortest_Å": 2.72, "mean_Å": 2.98}}, "charge_e": -1.47, "volume_Å³": 23.4, "moment_μB": 0.0}, "jump_Å": 3.2, "neighbours_left_behind": 8, "other_atoms_that_moved_over_1_Å": [], "band": [[0.0, 0.0], [0.4, 0.11], [0.8, 0.29], [1.1, 0.43], [1.8, 0.64], [2.5, 0.38], [3.0, 0.13], [3.2, 0.04]], "other_bands'_tops_eV": ["0.64"], "moved_with_spin": false, "rise_in_the_cell's_pressure_from_start_to_top_GPa": 0.26, "estimated_change_at_a_relaxed_volume_eV": {"barrier": 0.04}}}, {"hop": 4, "cell": 3, "between_sites_of": "Ni", "barrier_eV": {"r²SCAN": 0.53, "PBEsol": 0.51, "RPBE": 0.49}, "end_over_start_eV": {"r²SCAN": 0.11, "PBEsol": 0.11, "RPBE": 0.1}, "substitution_energy_eV": {"r²SCAN": -1.46, "PBEsol": -1.23, "RPBE": -1.26}, "binding_to_the_vacancy_eV": {"r²SCAN": -0.11, "PBEsol": -0.18, "RPBE": -0.14}, "activation_over_the_host's_own_atom_eV": {"r²SCAN": 0.04, "PBEsol": 0.11, "RPBE": 0.06}, "barrier_of_the_host's_own_atom_eV": {"r²SCAN": 0.6, "PBEsol": 0.59, "RPBE": 0.57}, "vacancy's_formation_energy_with_no_guest_eV": {"r²SCAN": 1.24, "PBEsol": 1.26, "RPBE": 1.25}, "log10_of_the_hop's_rate_per_s": {"100 °C": {"r²SCAN": 5.7, "PBEsol": 6.0, "RPBE": 6.3, "spread": 0.6}, "400 °C": {"r²SCAN": 9.2, "PBEsol": 9.3, "RPBE": 9.5, "spread": 0.3}}, "host_settled_by_eV": {"r²SCAN": 0.12}, "in_r²SCAN": {"with_no_vacancy": {"distance_from_the_site_Å": 0.2, "neighbours": {"Ni": {"count": 2, "shortest_Å": 2.85, "mean_Å": 2.87}, "Zr": {"count": 8, "shortest_Å": 2.7, "mean_Å": 2.83}}, "charge_e": -2.23, "volume_Å³": 26.3, "moment_μB": 0.0}, "at_the_start": {"neighbours": {"Ni": {"count": 1, "shortest_Å": 2.81, "mean_Å": 2.81}, "Zr": {"count": 8, "shortest_Å": 2.68, "mean_Å": 2.84}}, "charge_e": -2.37, "volume_Å³": 28.4, "moment_μB": 0.0, "atoms_near": "Zr -1.87 1.26 1.45; Zr 1.91 1.23 -1.44; Zr 0.63 -2.39 -1.09; Zr 1.89 0.83 1.81; Zr -0.98 -1.99 1.66; Ni 0.21 2.66 0.89; Zr -2.53 -0.89 -0.92; Zr -1.06 2.29 -1.68; Zr -0.15 -0.26 -3.29"}, "at_the_top": {"neighbours": {"Zr": {"count": 7, "shortest_Å": 2.61, "mean_Å": 2.82}}, "charge_e": -2.22, "volume_Å³": 28.9, "moment_μB": 0.0, "atoms_near": "Zr -0.85 -1.15 -2.19; Zr 0.64 2.33 1.02; Zr 0.40 -0.92 2.49; Zr -2.45 -0.90 0.68; Zr 2.40 -0.24 -1.42; Zr 0.31 2.13 -2.13; Zr -0.54 -3.25 0.39; Ni 2.73 0.60 1.88; Zr -2.78 2.22 0.23"}, "moving_most_across_the_top": "the guest", "at_the_end": {"neighbours": {"Ni": {"count": 1, "shortest_Å": 3.02, "mean_Å": 3.02}, "Zr": {"count": 8, "shortest_Å": 2.7, "mean_Å": 2.89}}, "charge_e": -2.14, "volume_Å³": 27.0, "moment_μB": 0.0}, "jump_Å": 2.96, "neighbours_left_behind": 5, "other_atoms_that_moved_over_1_Å": [], "band": [[0.0, 0.0], [0.2, 0.05], [0.6, 0.16], [1.0, 0.3], [1.3, 0.37], [1.8, 0.54], [2.0, 0.57], [2.4, 0.51], [2.8, 0.27], [3.0, 0.19]], "moved_with_spin": false, "rise_in_the_cell's_pressure_from_start_to_top_GPa": 0.05, "estimated_change_at_a_relaxed_volume_eV": {"barrier": 0.0}}}], "run_times": ["r²SCAN relaxations and elastic bands in our DFT code, for a hop into a vacancy, 3 runs (99 atoms): 35 to 52 s each on one H200.", "searches for lower electronic states, and single points in r²SCAN, PBEsol and RPBE, in our DFT code, 7 runs (99 to 100 atoms): 1,440 to 6,304 s each on 16 vCPUs (AMD EPYC, Intel Xeon).", "a search for paths on the learned potential PET-MAD-S 1.6, 4 runs (99 atoms): 344 to 869 s each on 4 vCPUs (AMD EPYC).", "r²SCAN relaxations and elastic bands in our DFT code, for a hop into a vacancy, 5 runs (99 atoms): 28 to 136 s each on one H100.", "searches for lower electronic states, and single points in r²SCAN, PBEsol and RPBE, in our DFT code, 9 runs (99 to 100 atoms): 44 to 151 s each on one H100.", "r²SCAN relaxations in our DFT code, of a guest on the host's site, 4 runs (100 atoms): 182 to 324 s each on 8 vCPUs (AMD EPYC 9755).", "r²SCAN relaxation of an element's crystal in our DFT code, 3 runs (1 to 2 atoms): 10 to 25 s each on 8 vCPUs (AMD EPYC).", "PBEsol relaxation of an element's crystal in our DFT code, 3 runs (1 to 2 atoms): 7 to 16 s each on 8 vCPUs (AMD EPYC, Intel Xeon).", "RPBE relaxation of an element's crystal in our DFT code, 3 runs (1 to 2 atoms): 7 to 18 s each on 8 vCPUs (AMD EPYC)."]}